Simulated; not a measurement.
{"formula": "SrZn3Sb3", "space_group": "R-3", "property": "electric field gradients and quadrupole couplings", "method": {"name": "r²SCAN+rVV10", "program": "dft", "known_error": "In our tests on 74 crystals, 83 quadrupole couplings of various elements lay typically 10% from the measured ones, and within 25% four times in five, though small ones can be far off."}, "notes": ["The gradients are for atoms at rest. Vzz is the tensor's principal value of largest size. A coupling is the size of eQVzz/h, for the isotope's tabulated quadrupole moment Q (Stone, IAEA, INDC(NDS)-0833, 2021).", "Spin–orbit coupling is left out, which can move the gradients at and beside Sb. In our tests it moved some heavy elements' by next to nothing, and Bi's in Bi₂Se₃ by over half."], "caution": "Some of these results are doubtful; see the notes after them.", "structure": {"cell": {"a": 7.494, "c": 23.733}, "sites": [["Sr", "6c", 0, 0, 0.1661], ["Zn", "18f", 0.0011, 0.3463, 0.6297], ["Sb", "18f", 0.0013, 0.3202, 0.411]], "relaxed_in": "r²SCAN+rVV10", "starting_structure": "a calculated one from the Alexandria database"}, "values": {"sites": {"Sr": {"Vzz_1e21_V_per_m2": -0.9, "asymmetry": 0.0, "isotope": "87Sr", "quadrupole_coupling_size_MHz": 6.67, "highest_NQR_line_MHz": 1.11}, "Zn": {"Vzz_1e21_V_per_m2": 1.06, "asymmetry": 0.75, "isotope": "67Zn", "quadrupole_coupling_size_MHz": 3.11, "highest_NQR_line_MHz": 0.858}, "Sb": {"Vzz_1e21_V_per_m2": -10.8, "asymmetry": 0.86, "Vzz_axis": "at 55° to its shortest bond (to Zn)", "isotope": "121Sb", "quadrupole_coupling_size_MHz": 142, "highest_NQR_line_MHz": 38.3}}}, "ground_state": {"method": "r²SCAN+rVV10", "program": "dft", "energy_above_hull_meV_per_atom": 71, "magnetic_order": "none"}, "notes_on_the_results": {"notes": ["By Löwdin's projections, Sb's p orbital along the axis of Vzz holds 1.49 electrons, and the two across it 1.38 each on average. These counts move charge from anions to cations, so they compare only between sites with like neighbours, and to about 0.03 electron. In our tests an imbalance of under 0.2 electron followed the gradient poorly.", "At Sr and Zn, a coarser mesh of k-points may change the gradient by up to a quarter, or by 0.04 × 10²¹ V/m² where it is small.", "Where the asymmetry is near 1, Vzz's sign and axis say little."]}, "run_times": {"this_property": ["r²SCAN+rVV10 single point with electric field gradients, 2 runs (14 atoms): 20 s (245 k-points) and 57 s (648 k-points) on 16 vCPUs (Intel Xeon).", "r²SCAN+rVV10 single point (14 atoms, 245 k-points): 19 s on 16 vCPUs (AMD EPYC).", "Together these used 26 vCPU-minutes."]}}